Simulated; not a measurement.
{"material": "amorphous Hf₅₉Si₄₁ oxynitride with 33% N", "nominal_atomic_percent": {"Hf": 21.72, "N": 20.85, "O": 42.34, "Si": 15.09}, "how_its_cells_were_made": "The learned potential PET-MAD-S 1.6 cooled 6 melts of about 100 atoms (starting temperature 4200 to 4500 K) at 92 to 98 K/ps, with its pressure corrected to DFT's, to 45% of their starting temperature, and then to 300 K in a few ps. VASP, in r²SCAN+rVV10 without spin, then relaxed each glass's atoms and volume at 0 K. Springs kept the hot anions from pairing. So fast a quench leaves more disorder than a real glass has, and the composition may really crystallise or unmix.", "cell": "Number 3 of 6. One cell's values scatter about the glass's.", "atoms_in_the_cell": {"Hf": 21, "N": 20, "O": 42, "Si": 15}, "structure": {"method": "A learned potential's quench, last relaxed in r²SCAN+rVV10 by our DFT code.", "cubic_cell_side_angstrom": 10.953, "positions_angstrom": {"Hf": [[9.31, 5.53, 5.57], [0.96, 8.76, 1.05], [9.67, 10.78, 2.74], [5.45, 10.46, 3.93], [1.66, 6.03, 5.21], [9.42, 9.48, 10.02], [2.18, 3.37, 10.7], [5.33, 2.76, 7.67], [2.29, 9.26, 4.55], [6.81, 7.46, 0.06], [3.57, 0.35, 0.19], [0.92, 8.58, 7.86], [6.18, 10.24, 9.14], [7.61, 7.55, 3.85], [7.91, 9.78, 5.97], [0.46, 0.83, 9.32], [4.24, 3.12, 2.5], [0.38, 0.35, 6.12], [2.41, 3.28, 7.26], [7.69, 4.55, 1.96], [7.86, 2.11, 5.59]], "N": [[9.43, 0.38, 9.15], [10.89, 1.58, 2.58], [6.39, 2.84, 1.34], [8.18, 7.0, 9.48], [4.09, 10.23, 9.0], [10.7, 6.69, 4.64], [3.72, 1.58, 7.21], [0.4, 2.04, 7.41], [6.8, 0.84, 7.98], [0.94, 4.07, 1.32], [2.51, 1.33, 9.68], [8.98, 9.07, 4.22], [3.37, 4.83, 1.05], [0.47, 9.16, 5.76], [8.25, 7.1, 6.28], [1.69, 4.27, 8.94], [1.61, 10.62, 7.66], [3.06, 9.11, 0.27], [10.21, 4.79, 7.38], [9.84, 8.56, 8.15]], "O": [[1.68, 4.14, 5.7], [5.39, 1.46, 3.21], [2.16, 0.2, 1.8], [6.37, 8.82, 4.76], [0.62, 9.75, 9.99], [2.62, 2.39, 3.34], [0.26, 2.2, 10.86], [7.3, 7.81, 1.99], [7.76, 0.42, 2.45], [3.87, 10.34, 4.92], [6.52, 3.3, 6.17], [5.35, 3.11, 9.66], [8.71, 2.54, 7.64], [8.11, 5.55, 3.76], [7.23, 8.98, 7.78], [2.82, 7.62, 5.42], [5.22, 8.11, 9.88], [7.62, 2.78, 3.64], [6.16, 5.53, 0.54], [8.69, 5.81, 0.74], [5.63, 0.7, 10.73], [2.69, 8.55, 2.73], [10.76, 5.87, 9.76], [1.39, 6.84, 1.18], [4.12, 4.23, 7.31], [9.19, 3.35, 1.51], [1.07, 6.55, 7.36], [2.22, 5.59, 3.36], [10.09, 10.17, 1.03], [1.38, 0.38, 4.39], [7.43, 9.46, 10.56], [4.7, 7.26, 1.57], [5.34, 4.89, 2.82], [6.86, 0.34, 5.15], [0.3, 9.09, 3.13], [9.32, 0.36, 5.85], [4.93, 9.83, 2.07], [9.57, 3.28, 5.47], [2.58, 7.91, 8.85], [7.77, 2.23, 10.12], [3.66, 2.24, 0.86], [10.14, 7.86, 0.24]], "Si": [[8.2, 1.44, 8.76], [1.56, 1.22, 2.96], [10.53, 8.38, 4.52], [1.87, 5.41, 1.8], [6.91, 1.8, 2.57], [3.06, 0.43, 8.23], [4.8, 5.64, 1.45], [8.4, 7.68, 7.89], [3.68, 8.68, 9.67], [3.89, 8.66, 1.68], [0.51, 5.37, 8.38], [6.25, 2.27, 10.69], [10.71, 2.85, 1.39], [9.51, 6.51, 10.5], [10.13, 3.17, 7.05]]}}, "density": {"method": "The volume that VASP's r²SCAN+rVV10 gave after the learned potential's quench.", "known_error": "It was 4% from the measured density (root mean square) in 45 oxide glasses and dense films.", "g_per_cm3": 6.47}, "thermal_conductivity": {"method": "Calculated by the harmonic theory of Allen and Feldman, in r²SCAN+rVV10 without spin, by our plane-wave PAW DFT code. That relaxed the cell's atoms again at its volume, to 0.003 eV/Å, and found its force constants by perturbation theory, at 500 eV and Γ. They were interpolated to 4×4×4 wavevectors, with the long-ranged forces of the Born charges. A mode's diffusivity sums its couplings to the others by the heat flux, and we gave that sum's delta function a Gaussian's standard deviation of 1.4 meV, which is four spacings of the lower half of the modes. The modes have Bose–Einstein statistics, and the structure is frozen at every temperature. Anharmonicity, the long free paths of sound waves, any electrons' heat and a film's interfaces are left out.", "known_error": "It usually reads low, and it failed its check on films. For about 55 bulk oxide glasses at room temperature, it gave a median 0.8 of the measured value, and 0.65 to 1.1 for eight in ten. About a quarter of those were measured as diffusivities, which we multiplied by our own heat capacities. For 19 oxide and nitride films the median was 0.8 too, but that range was 0.5 to 1.6, and it predicted the changes between one laboratory's films no better than assuming none. In–Zn and In–Ga–Zn oxides read 0.45 to 0.75, and no oxide of Hf or Zr could be checked. Other temperatures are nearly unchecked, and the cold values can be much lower still, as Si₃N₄'s was at 100 K.", "at_300_k_w_per_m_k": 0.6, "along_x_y_and_z_at_300_k_w_per_m_k": [0.623, 0.6, 0.577], "by_temperature_w_per_m_k": {"100 K": 0.312, "150 K": 0.415, "200 K": 0.493, "250 K": 0.553, "300 K": 0.6, "400 K": 0.664, "500 K": 0.704, "600 K": 0.729}}, "dielectric_response": {"method": "Perturbation theory in r²SCAN+rVV10 by our DFT code, on a shifted 2×2×2 mesh, with the ions' part from the harmonic modes at Γ. One soft mode can dominate that part in a cell.", "known_error": "These weren't themselves checked against measurements. In 356 oxide cells both constants were a median 2% above those of a method in VASP, whose static constant erred by about 25% against measured oxides. That one was 1.6 to 1.8 times too high for five of nine films with much La or Zr, and only 0.4 to 0.6 of the four highest measured constants, those of Nb₂O₅, SrTa₂O₆, LaLuO₃ and a bismuth borate.", "electronic_dielectric_constant": 3.94, "static_dielectric_constant": 12.4, "mean_born_charges_e": {"Hf": 4.56, "N": -2.61, "O": -2.24, "Si": 3.37}}, "run_times": ["r²SCAN+rVV10 relaxation, perturbation theory with a field and Allen–Feldman sums in our DFT code (98 atoms): 685 s on 16 vCPUs (AMD EPYC)."]}